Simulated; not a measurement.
{"material": "Sn(100) on WSi₂(001) (molybdenum disilicide structure)", "family": "metal films on silicides and a germanide", "design": {"metal": "Sn(100)", "substrate": "WSi2(001)"}, "interface": "Sn(100) on WSi₂(001) (molybdenum disilicide structure)", "metal_structure": "β-tin", "model": "A clean film on a clean face, at 0 K. It is strained to a common cell with at least six of its atoms to a layer, and never to a smaller one or a multiple of that, even where the two lattices match, so it usually meets the face at many different sites. The work of adhesion is the work to part them, or twice the metal's surface energy if that is less. The contact angle follows from it by the Young–Dupré equation.", "method": "r²SCAN+rVV10 with PAW at 450 eV, in the DFT code. The learned potential PET-MAD searched for the face's reconstruction and the film's placing, and DFT relaxed the lowest that it found, with the ceramic's lower half held and the film's outer layers rigid. There is no dipole correction. Each material's crystal and surface energy, and an insulator's band edges, were calculated once beforehand, and aren't among this design's timed runs.", "check_against_measurements": {"summary": "No measurement of wetting was found for these crystals, so the values are unchecked. On insulating oxides and halides, the same method's changes were 0.73 J/m² off, against 0.84 for predicting none.", "properties": {}}, "known_limit": "The work to part is the strained film's, while the metal's surface energy is the unstrained one. The contact angle, the cap on the work of adhesion and any interface energy therefore mix the two, and may be biased where the strain changes the film's area by over 5%, as it does in this cell. The size of that bias wasn't calculated.", "work_of_adhesion_J_per_m2": 1.19, "work_to_part_J_per_m2": 1.73, "work_to_part_before_sides_relax_J_per_m2": 1.91, "work_to_part_by_PET_MAD_J_per_m2": 1.13, "given_back_as_sides_relax_J_per_m2": {"film": 0.12, "ceramic": 0.05}, "contact_angle_degrees": 0, "metal_surface_energy_J_per_m2": 0.59, "ceramic_surface_energy_mean_of_both_faces_J_per_m2": 2.97, "first_layer_above_highest_ceramic_atom_angstrom": 2.51, "first_layer_to_nearest_ceramic_atom": {"Sn–Si": {"least_angstrom": 2.67, "mean_angstrom": 2.79, "film_atoms": 12, "film_atoms_near_the_least": 11, "near_means_within_angstrom": 0.35}, "Sn–W": {"least_angstrom": 3.05, "mean_angstrom": 4.1, "film_atoms": 12, "film_atoms_near_the_least": 1, "near_means_within_angstrom": 0.35}}, "in_the_top_angstrom_of_a_cell_of_the_bare_face": "1 Si", "area_angstrom2": 102.7, "film_principal_strains": [-0.0081, -0.0674], "angle_as_laid_between_film_shortest_in_plane_bond_and_face_shortest_repeat_degrees": 13.4, "k_mesh": [4, 2, 1], "crystals": ["WSi₂ is indexed in I4/mmm, with a = 3.205 Å, c = 7.796 Å, as DFT relaxed it. It started from the Crystallography Open Database's entry 1532195, which PET-MAD relaxed first."], "structure_relaxed_by_PET_MAD": {"cell_angstrom": [[-6.411, 0.0, 0.0], [-3.205, -16.027, 0.0], [0.0, 0.0, 32.989]], "elements": ["Si", "Si", "Si", "Si", "Si", "Si", "Si", "Si", "Si", "Si", "W", "W", "W", "W", "W", "W", "W", "W", "W", "W", "Si", "Si", "Si", "Si", "Si", "Si", "Si", "Si", "Si", "Si", "Si", "Si", "Si", "Si", "Si", "Si", "Si", "Si", "Si", "Si", "W", "W", "W", "W", "W", "W", "W", "W", "W", "W", "Si", "Si", "Si", "Si", "Si", "Si", "Si", "Si", "Si", "Si", "Si", "Si", "Si", "Si", "Si", "Si", "Si", "Si", "Si", "Si", "W", "W", "W", "W", "W", "W", "W", "W", "W", "W", "Si", "Si", "Si", "Si", "Si", "Si", "Si", "Si", "Si", "Si", "Sn", "Sn", "Sn", "Sn", "Sn", "Sn", "Sn", "Sn", "Sn", "Sn", "Sn", "Sn", "Sn", "Sn", "Sn", "Sn", "Sn", "Sn", "Sn", "Sn", "Sn", "Sn", "Sn", "Sn", "Sn", "Sn", "Sn", "Sn", "Sn", "Sn", "Sn", "Sn", "Sn", "Sn", "Sn", "Sn", "Sn", "Sn", "Sn", "Sn", "Sn", "Sn", "Sn", "Sn", "Sn", "Sn", "Sn", "Sn"], "positions_angstrom": [[-4.808, -11.219, 5.5], [-4.808, -8.014, 5.5], [-4.808, -4.808, 5.5], [-4.808, -1.603, 5.5], [-8.014, -11.219, 5.5], [-1.603, -8.014, 5.5], [-1.603, -4.808, 5.5], [-1.603, -1.603, 5.5], [-4.808, -14.424, 5.5], [-8.014, -14.424, 5.5], [-6.411, -12.822, 6.761], [-6.411, -9.616, 6.761], [-6.411, -6.411, 6.761], [-6.411, -3.205, 6.761], [-3.206, -12.822, 6.761], [-3.206, -9.616, 6.761], [-3.206, -6.411, 6.761], [-3.206, -3.205, 6.761], [-3.206, 0.0, 6.761], [-0.0, 0.0, 6.761], [-4.808, -11.219, 8.028], [-4.808, -8.014, 8.028], [-4.808, -4.808, 8.028], [-4.808, -1.603, 8.028], [-8.014, -11.219, 8.028], [-8.014, -8.014, 8.028], [-1.603, -4.808, 8.028], [-1.603, -1.603, 8.028], [-4.808, -14.424, 8.028], [-8.014, -14.424, 8.028], [-6.411, -12.822, 9.328], [-6.411, -9.616, 9.328], [-6.411, -6.411, 9.328], [-6.411, -3.205, 9.328], [-3.205, -12.822, 9.328], [-3.205, -9.616, 9.328], [-3.205, -6.411, 9.328], [-3.205, -3.205, 9.328], [-3.205, 0.0, 9.328], [0.0, 0.0, 9.328], [-4.808, -11.219, 10.631], [-4.808, -8.014, 10.631], [-4.808, -4.808, 10.631], [-4.808, -1.603, 10.631], [-8.014, -11.219, 10.631], [-1.603, -8.014, 10.631], [-1.603, -4.808, 10.631], [-1.603, -1.603, 10.631], [-4.808, -14.424, 10.631], [-8.014, -14.424, 10.631], [-6.408, -12.824, 11.919], [-6.409, -9.613, 11.928], [-6.411, -6.41, 11.94], [-6.409, -3.208, 11.929], [-3.203, -12.824, 11.919], [-3.204, -9.615, 11.924], [-3.207, -6.41, 11.946], [-3.204, -3.206, 11.924], [-3.202, 0.002, 11.919], [0.003, 0.002, 11.919], [-4.807, -11.232, 13.225], [-4.814, -8.008, 13.27], [-4.814, -4.816, 13.272], [-4.806, -1.591, 13.226], [-8.008, -11.231, 13.226], [-1.6, -8.008, 13.265], [-1.6, -4.815, 13.268], [-1.597, -1.593, 13.226], [-4.804, -14.425, 13.222], [-8.009, -14.425, 13.223], [-6.407, -12.832, 14.479], [-6.408, -9.639, 14.493], [-6.423, -6.411, 14.613], [-6.407, -3.183, 14.495], [-3.202, -12.834, 14.477], [-3.204, -9.649, 14.478], [-3.22, -6.412, 14.556], [-3.205, -3.173, 14.479], [-3.2, 0.014, 14.476], [0.004, 0.012, 14.478], [-4.781, -11.248, 15.784], [-4.795, -8.103, 15.83], [-4.793, -4.72, 15.834], [-4.781, -1.57, 15.784], [-7.989, -11.245, 15.783], [-1.657, -8.119, 15.813], [-1.656, -4.706, 15.818], [-1.577, -1.575, 15.784], [-4.82, -14.427, 15.784], [-8.026, -14.422, 15.785], [-5.281, -9.034, 18.494], [-6.638, -6.418, 17.677], [-10.429, -11.702, 18.416], [-7.217, -17.174, 18.417], [-8.454, -14.478, 18.475], [-11.596, -20.021, 18.521], [-7.333, -11.664, 18.424], [-8.411, -8.834, 18.508], [-5.27, -14.379, 18.471], [-8.501, -19.822, 18.502], [-10.529, -17.17, 18.426], [-6.898, -22.43, 18.733], [-8.578, -9.172, 21.566], [-3.714, -6.498, 21.655], [-6.977, -11.809, 21.515], [-10.183, -17.193, 21.514], [-5.392, -14.526, 21.504], [-8.574, -19.89, 21.533], [-5.498, -8.929, 21.53], [-10.291, -22.344, 21.625], [-10.339, -11.642, 21.496], [-7.131, -17.022, 21.501], [-8.717, -14.302, 21.513], [-11.907, -19.668, 21.574], [-5.239, -9.406, 24.556], [-6.842, -6.734, 24.556], [-10.048, -12.077, 24.556], [-6.842, -17.419, 24.556], [-8.445, -14.748, 24.556], [-11.65, -20.09, 24.556], [-7.243, -11.409, 24.556], [-8.846, -8.738, 24.556], [-5.64, -14.08, 24.556], [-8.846, -19.423, 24.556], [-10.448, -16.751, 24.556], [-7.243, -22.094, 24.556], [-8.445, -9.406, 27.489], [-3.637, -6.734, 27.489], [-6.842, -12.077, 27.489], [-10.048, -17.419, 27.489], [-5.24, -14.748, 27.489], [-8.445, -20.09, 27.489], [-5.64, -8.738, 27.489], [-10.448, -22.094, 27.489], [-10.448, -11.409, 27.489], [-7.243, -16.752, 27.489], [-8.846, -14.08, 27.489], [-12.051, -19.423, 27.489]]}, "structure_relaxed_by_DFT": {"cell_angstrom": [[-6.411, 0.0, 0.0], [-3.205, -16.027, 0.0], [0.0, 0.0, 32.989]], "elements": ["Si", "Si", "Si", "Si", "Si", "Si", "Si", "Si", "Si", "Si", "W", "W", "W", "W", "W", "W", "W", "W", "W", "W", "Si", "Si", "Si", "Si", "Si", "Si", "Si", "Si", "Si", "Si", "Si", "Si", "Si", "Si", "Si", "Si", "Si", "Si", "Si", "Si", "W", "W", "W", "W", "W", "W", "W", "W", "W", "W", "Si", "Si", "Si", "Si", "Si", "Si", "Si", "Si", "Si", "Si", "Si", "Si", "Si", "Si", "Si", "Si", "Si", "Si", "Si", "Si", "W", "W", "W", "W", "W", "W", "W", "W", "W", "W", "Si", "Si", "Si", "Si", "Si", "Si", "Si", "Si", "Si", "Si", "Sn", "Sn", "Sn", "Sn", "Sn", "Sn", "Sn", "Sn", "Sn", "Sn", "Sn", "Sn", "Sn", "Sn", "Sn", "Sn", "Sn", "Sn", "Sn", "Sn", "Sn", "Sn", "Sn", "Sn", "Sn", "Sn", "Sn", "Sn", "Sn", "Sn", "Sn", "Sn", "Sn", "Sn", "Sn", "Sn", "Sn", "Sn", "Sn", "Sn", "Sn", "Sn", "Sn", "Sn", "Sn", "Sn", "Sn", "Sn"], "positions_angstrom": [[-4.808, -11.219, 5.5], [-4.808, -8.014, 5.5], [-4.808, -4.808, 5.5], [-4.808, -1.603, 5.5], [-8.014, -11.219, 5.5], [-1.603, -8.014, 5.5], [-1.603, -4.808, 5.5], [-1.603, -1.603, 5.5], [-4.808, -14.424, 5.5], [-8.014, -14.424, 5.5], [-6.411, -12.822, 6.761], [-6.411, -9.616, 6.761], [-6.411, -6.411, 6.761], [-6.411, -3.205, 6.761], [-3.206, -12.822, 6.761], [-3.206, -9.616, 6.761], [-3.206, -6.411, 6.761], [-3.206, -3.205, 6.761], [-3.206, 0.0, 6.761], [-0.0, 0.0, 6.761], [-4.808, -11.219, 8.028], [-4.808, -8.014, 8.028], [-4.808, -4.808, 8.028], [-4.808, -1.603, 8.028], [-8.014, -11.219, 8.028], [-8.014, -8.014, 8.028], [-1.603, -4.808, 8.028], [-1.603, -1.603, 8.028], [-4.808, -14.424, 8.028], [-8.014, -14.424, 8.028], [-6.411, -12.822, 9.328], [-6.411, -9.616, 9.328], [-6.411, -6.411, 9.328], [-6.411, -3.205, 9.328], [-3.205, -12.822, 9.328], [-3.205, -9.616, 9.328], [-3.205, -6.411, 9.328], [-3.205, -3.205, 9.328], [-3.205, 0.0, 9.328], [0.0, 0.0, 9.328], [-4.808, -11.219, 10.631], [-4.808, -8.014, 10.631], [-4.808, -4.808, 10.631], [-4.808, -1.603, 10.631], [-8.014, -11.219, 10.631], [-1.603, -8.014, 10.631], [-1.603, -4.808, 10.631], [-1.603, -1.603, 10.631], [-4.808, -14.424, 10.631], [-8.014, -14.424, 10.631], [-6.41, -12.822, 11.926], [-6.411, -9.612, 11.942], [-6.411, -6.41, 11.958], [-6.411, -3.209, 11.942], [-3.204, -12.821, 11.926], [-3.206, -9.61, 11.938], [-3.207, -6.41, 11.963], [-3.206, -3.211, 11.938], [-3.204, 0.0, 11.926], [0.0, 0.0, 11.926], [-4.809, -11.231, 13.227], [-4.815, -8.006, 13.284], [-4.814, -4.815, 13.284], [-4.81, -1.591, 13.227], [-8.012, -11.228, 13.228], [-1.599, -8.006, 13.276], [-1.599, -4.814, 13.278], [-1.602, -1.593, 13.228], [-4.804, -14.423, 13.219], [-8.01, -14.424, 13.219], [-6.406, -12.834, 14.478], [-6.411, -9.646, 14.503], [-6.415, -6.41, 14.668], [-6.411, -3.174, 14.505], [-3.2, -12.836, 14.484], [-3.208, -9.654, 14.484], [-3.21, -6.41, 14.578], [-3.209, -3.166, 14.484], [-3.201, 0.016, 14.482], [0.003, 0.014, 14.478], [-4.783, -11.259, 15.801], [-4.791, -8.106, 15.867], [-4.79, -4.713, 15.868], [-4.784, -1.56, 15.799], [-7.984, -11.264, 15.8], [-1.661, -8.136, 15.837], [-1.662, -4.688, 15.842], [-1.578, -1.556, 15.8], [-4.827, -14.422, 15.79], [-8.036, -14.425, 15.79], [-5.304, -9.039, 18.434], [-6.663, -6.433, 17.709], [-10.451, -11.719, 18.375], [-7.242, -17.165, 18.377], [-8.441, -14.468, 18.427], [-11.602, -19.977, 18.44], [-7.33, -11.673, 18.389], [-8.458, -8.886, 18.432], [-5.275, -14.382, 18.423], [-8.522, -19.816, 18.434], [-10.538, -17.143, 18.388], [-6.857, -22.422, 18.65], [-8.554, -9.166, 21.519], [-3.692, -6.485, 21.595], [-6.994, -11.813, 21.49], [-10.193, -17.184, 21.473], [-5.369, -14.522, 21.478], [-8.567, -19.903, 21.475], [-5.471, -8.924, 21.481], [-10.281, -22.36, 21.564], [-10.352, -11.635, 21.462], [-7.154, -17.035, 21.472], [-8.703, -14.306, 21.486], [-11.886, -19.666, 21.536], [-5.236, -9.408, 24.55], [-6.839, -6.737, 24.55], [-10.044, -12.079, 24.55], [-6.839, -17.422, 24.55], [-8.442, -14.751, 24.55], [-11.647, -20.093, 24.55], [-7.239, -11.412, 24.55], [-8.842, -8.74, 24.55], [-5.637, -14.083, 24.55], [-8.842, -19.425, 24.55], [-10.445, -16.754, 24.55], [-7.239, -22.096, 24.55], [-8.442, -9.408, 27.484], [-3.633, -6.737, 27.484], [-6.839, -12.079, 27.484], [-10.044, -17.422, 27.484], [-5.236, -14.751, 27.484], [-8.442, -20.093, 27.484], [-5.637, -8.74, 27.484], [-10.445, -22.096, 27.484], [-10.445, -11.412, 27.484], [-7.24, -16.754, 27.484], [-8.842, -14.083, 27.484], [-12.048, -19.425, 27.484]]}, "work_of_adhesion_is_capped": "The calculated work to part is larger than the metal's own work of cohesion, so the work of adhesion is the latter. The work to part is the interface's, and a margin of under about 0.1 J/m² doesn't settle which would break first.", "run_times": ["search of a film's placings with PET-MAD (138 atoms): 100 s on 16 vCPUs (AMD EPYC).", "r²SCAN+rVV10 relaxation of a slab, 5 runs (48 to 138 atoms): 38 to 319 s each on 16 vCPUs (AMD EPYC)."]}